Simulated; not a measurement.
{"formula": "Nd2W2O7(TeO3)2", "space_group": "P-1", "property": "Bader charges", "method": {"name": "r²SCAN, with Bader's analysis of the density", "program": "our DFT code", "known_error": "In our tests on ten compounds of lanthanides with 4f in the core, our DFT code's charge on the lanthanide was 0.03 to 0.08 e higher than VASP's, and no other element's differed by more."}, "notes": ["Sites are numbered by element in the order of the structure's list, and are given only where an element's atoms differ by 0.05 e or more.", "A Bader charge is not an oxidation state: in a salt it's usually smaller, and in an alloy it also counts how the atoms share the space.", "Our own script averages the atoms' charges, and gives any maximum of the density on a bond between two like atoms of a non-metal or metalloid to those atoms.", "The values leave out spin–orbit coupling.", "The remaining notes are on the crystal's structure and ground state.", "Nd is calculated as trivalent, with its 4f electrons held in the core, so their moment and levels are left out. Its PAW file is pslibrary's, regenerated with an added f projector that was set by agreement with VASP.", "The gap in r²SCAN is usually too narrow, but the 4f levels that are left out, above all Pr's and Tb's, can really lie inside a wide gap, and make the real one narrower still.", "The ground state's values with spin–orbit coupling are our DFT code's without it, plus the changes that VASP finds in r²SCAN, since our DFT code can't add it with our PAW files that hold 4f electrons in the core."], "values": {"mean_charges_e": {"Nd": 2.34, "W": 3.07, "Te": 2.39, "O": -1.2}, "charges_of_unlike_sites_e": {"O1": -1.07, "O2": -1.27, "O3": -1.26, "O4": -1.04, "O5": -1.27, "O6": -1.3, "O7": -1.1, "O8": -1.23, "O9": -1.09, "O10": -1.24, "O11": -1.18, "O12": -1.25, "O13": -1.28}, "mean_basin_volumes_Å3": {"Nd": 16.1, "W": 9.3, "Te": 17.5, "O": 13.8}}, "structure": {"cell": {"a": 6.668, "b": 6.927, "c": 11.63, "alpha": 90.19, "beta": 98.15, "gamma": 93.41}, "sites": [["Nd", "2i", 0.1344, 0.3717, 0.3663], ["Nd", "2i", 0.2718, 0.8685, 0.8824], ["W", "2i", 0.251, 0.8833, 0.1886], ["W", "2i", 0.3859, 0.3726, 0.7016], ["Te", "2i", 0.253, 0.3908, 0.0497], ["Te", "2i", 0.3278, 0.8179, 0.5575], ["O", "2i", 0.0117, 0.1023, 0.8525], ["O", "2i", 0.0767, 0.3218, 0.1558], ["O", "2i", 0.1171, 0.6535, 0.4865], ["O", "2i", 0.1529, 0.4578, 0.7242], ["O", "2i", 0.1776, 0.8543, 0.679], ["O", "2i", 0.2309, 0.6678, 0.0491], ["O", "2i", 0.2948, 0.0474, 0.3091], ["O", "2i", 0.2994, 0.6556, 0.2801], ["O", "2i", 0.319, 0.2515, 0.5656], ["O", "2i", 0.3438, 0.0423, 0.0718], ["O", "2i", 0.4201, 0.1696, 0.8022], ["O", "2i", 0.4883, 0.6111, 0.6223], ["O", "2i", 0.4907, 0.5882, 0.8541]], "relaxed_in": "r²SCAN", "starting_structure": "a measured one from the Crystallography Open Database"}, "ground_state": {"method": "r²SCAN", "program": "our DFT code", "energy_above_hull_meV_per_atom": 0, "magnetic_order_without_4f_moments": "none"}, "run_times": {"this_property": ["Our DFT code, r²SCAN single point with Bader charges (38 atoms, 80 k-points): 52 s on 16 vCPUs (AMD EPYC)."]}}